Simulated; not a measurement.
{"formula": "Na6PtF12", "space_group": "P-1", "property": "orbital make-up of the electronic states", "method": {"name": "r²SCAN, with Löwdin's projections of the states", "program": "our DFT code", "known_error": "In our tests on 61 crystals, our DFT code and VASP agreed within 0.05 eV on a centre and 1 point on a share nine times in ten, but another choice of orbitals often changes a share by 10 to 60% of itself, and typically moves a centre by 0.1 eV, or by 0.3 for an early metal's d and 0.7 for a metal's p."}, "notes": ["Our DFT code projects the states on free atoms' orbitals, made orthogonal by Löwdin's method, and our own script averages over energy, so counts and shares are approximate.", "A shell's centre is the mean energy of the middle 80% of its filled states, over all its element's atoms, and its marks are the means around their 10% and 90% points. Its count includes its share of the bonds, so a formally empty shell has one too.", "What a shell has below the lowest energy that is counted, as in the 2s bands of N, O and F, is left out, so its count can be short.", "Energies are from the valence-band top, and states are counted down to −12 eV. A shell may have gaps between its marks, so its centre is a mean and needn't be a level. Weight in a distant band can pull a mark far out, and the centre too.", "The shares of the highest filled and the lowest empty state are means over any states that are degenerate with them. Those within 0.3 eV can differ, since a flatter band nearby can outweigh that state.", "The rest of the states lies in shells that aren't named, such as most elements' outer s, or in no orbital, as between the atoms. Most metals' empty p shells aren't projected on, so their neighbours' counts and shares take in part of that weight.", "These states are calculated without spin–orbit coupling, which would split Pt 5d.", "The remaining notes are on the crystal's structure and ground state.", "Where the moments lie on non-metals, the gap in r²SCAN can be far narrower than a hybrid functional's.", "With spin–orbit coupling a gap in r²SCAN is usually too narrow, so it needn't be nearer the real one than the gap without.", "r²SCAN can choose the wrong magnetic order, or give one to a crystal that really has none."], "caution": "The crystal's structure or ground state is in some doubt; see the notes after the results.", "values": {"filled_shells": {"Pt 5d": {"electrons_per_atom": 7.4, "centre_eV": -3.0, "lower_mark_eV": -6.2, "upper_mark_eV": -0.1}, "F 2p": {"electrons_per_atom": 5.6, "centre_eV": -2.46, "lower_mark_eV": -4.9, "upper_mark_eV": -0.6}}, "shares_within_0.3_eV_of_the_valence_band_top_percent": {"F 2p": 53, "Pt 5d": 45, "the rest": 2}, "shares_within_0.3_eV_of_the_conduction_band_bottom_percent": {"F 2p": 98, "the rest": 2}, "shares_of_the_highest_filled_state_percent": {"F 2p": 51, "Pt 5d": 48, "the rest": 1}, "shares_of_the_lowest_empty_state_percent": {"F 2p": 98, "the rest": 2}}, "structure": {"cell": {"a": 6.372, "b": 6.442, "c": 6.531, "alpha": 102.28, "beta": 94.16, "gamma": 99.81}, "sites": [["Na", "2i", 0.1614, 0.284, 0.609], ["Na", "2i", 0.3055, 0.6022, 0.125], ["Na", "2i", 0.3836, 0.8289, 0.7054], ["Pt", "1a", 0, 0, 0], ["F", "2i", 0.0353, 0.9369, 0.7008], ["F", "2i", 0.046, 0.298, 0.9714], ["F", "2i", 0.128, 0.5589, 0.4364], ["F", "2i", 0.3013, 0.9881, 0.0522], ["F", "2i", 0.413, 0.5351, 0.8025], ["F", "2i", 0.4706, 0.1448, 0.5929]], "relaxed_in": "r²SCAN", "starting_structure": "a calculated one from the Alexandria database"}, "ground_state": {"method": "r²SCAN", "program": "our DFT code", "energy_above_hull_meV_per_atom": 33, "magnetic_order": "antiferromagnetic", "kind_of_order_is_decided_in_this_method": false}, "notes_on_the_results": {"notes": ["The remaining notes are on the crystal's structure and ground state.", "The crystal's relaxation began in space group R-3 with 19 atoms in the primitive cell, and didn't keep that symmetry.", "The magnetic order is undecided, since the lowest states are too close to rank with confidence.", "Against the structure on which the magnetic orders were first compared, the lowest one's relaxation strains the crystal by up to 5.6% and shifts atoms by up to 0.24 Å.", "The ground state's band edges weren't searched for again with spin–orbit coupling, so its gap with that may be too wide."]}, "run_times": {"this_property": ["Our DFT code, r²SCAN single point with density of states (38 atoms, 4×4×4 k-mesh, 448-point k-mesh for the density of states, spin-polarised): 3.9 min on 16 vCPUs (Intel Xeon)."]}}